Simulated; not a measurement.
{"formula": "Tl2Zn3TcF12", "space_group": "R-3m", "property": "magnetic ordering temperature, exchange couplings and magnons", "method": {"name": "r²SCAN fit to collinear orders' energies, with a classical Monte Carlo", "program": "The DFT code and UppASD 6.0.2", "known_error": "On insulators in our tests, it came within a quarter of the measured ordering temperature for 8 of 17, and was mostly too high."}, "notes": ["These values belong to the calculated collinear order, which may well not be the real one, and another order would have others.", "The couplings are from the energies of collinear orders, with the relaxed crystal held. 6 runs were made, in cells of up to 36 atoms. The k-meshes have 18 to 25 points.", "The model leaves out anisotropy, which can hold a collinear order against a small gain.", "The Curie–Weiss temperature is much rougher than an ordering temperature, and can have the wrong sign where couplings compete.", "A coupling's neighbours are the number of such pairs that an atom of its first site has, on average.", "With the same couplings, quantum spins S would have mean-field and Curie–Weiss temperatures (S + 1)/S times as large as these classical ones.", "The values leave out spin–orbit coupling.", "The remaining notes are on the crystal's structure and ground state.", "r²SCAN can choose the wrong magnetic order, or give one to a crystal that really has none."], "caution": "Some of these results are doubtful; see the notes after them.", "structure": {"cell": {"a": 7.241, "c": 19.036}, "sites": [["Tl", "6c", 0, 0, 0.4082], ["Zn", "9d", 0.5, 0, 0.5], ["Tc", "3a", 0, 0, 0], ["F", "18h", 0.1274, 0.8726, 0.9423], ["F", "18h", 0.1353, 0.8647, 0.1891]], "relaxed_in": "r²SCAN", "starting_structure": "a calculated one from the Alexandria database"}, "values": {"curie_temperature_K": null, "mean_field_temperature_K": null, "curie_weiss_temperature_K": -0.63, "model_keeps_the_order": false, "magnon_bandwidth_meV": null, "mean_spins_with_what_they_induce_μB": {"Tc": 3.0}, "chief_couplings": [{"pair": "Tc–Tc", "distance_Å": 7.24, "neighbours": 6, "J_meV": 0.0}, {"pair": "Tc–Tc", "distance_Å": 7.6, "neighbours": 6, "J_meV": -0.02}]}, "ground_state": {"method": "r²SCAN", "program": "dft", "energy_above_hull_meV_per_atom": 46, "magnetic_order": "ferromagnetic", "kind_of_order_is_decided_in_this_method": false}, "notes_on_the_results": {"notes": ["They are fitted to E = −Σ J e·e over pairs of unit vectors, so a positive J favours parallel spins. There are 2 couplings, out to 7.6 Å, which take in those of longer bonds. The fit misses the energies by 0.00 meV per spin, where those energies span 0.14 meV per spin. One of the orders lies 0.14 meV per spin below the calculated order.", "All of one atom's couplings add up to: Tc −0.16 meV.", "Cooled in UppASD, the model ends in another collinear order, 0.14 meV per spin below this order. In that state the Tc–Tc pairs at 7.60 Å that are parallel in this order have a mean cosine of −1.00.", "In a classical Monte Carlo (UppASD) the cooled state orders at 0.31 K, against 0.47 K in mean field. Since that state isn't the collinear order that was calculated, neither of its temperatures is given as a value.", "The remaining notes are on the crystal's structure and ground state.", "The magnetic order is undecided, since the lowest states are too close to rank with confidence. The spins lie 7.2 Å or more apart and hardly couple, so they would be paramagnetic at all but the lowest temperatures.", "Without a U, the gap in r²SCAN of a compound with moments on an open d shell can be several times too narrow."]}, "run_times": {"this_property": ["r²SCAN single point, 6 runs (36 atoms, spin-polarised): from 9 s (25 k-points) to 22 s (24 k-points) on 16 vCPUs (Intel Xeon), summing to 85 s.", "UppASD, classical Heisenberg Monte Carlo temperature scan with the model's ground state (1 spin and 6 couplings per cell, supercells of some thousands of spins): 21 s on 16 vCPUs (Intel Xeon).", "Together these used 28 vCPU-minutes."]}}